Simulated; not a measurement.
{"property": "local vibrational modes of a defect", "host": "germanium", "formula": "Ge", "defect": "Sn on a site of Ge paired with an interstitial Li", "symbol": "Sn_Ge–Li_i", "charge": "+1", "space_group_of_the_host": "Fd-3m", "series": ["Local modes of an interstitial Li paired with another defect, in germanium", "Local modes of Sn_Ge–Li_i in germanium, by charge", "Local modes of Sn_Ge–Li_i(+1) across hosts"], "method": "Every value is calculated by DFT, and not measured, in the plane-wave PAW program VASP 6.6.1, and is in the meta-GGA r²SCAN unless it's under another method's name. The cell has 64 sites, on the measured lattice (at 298 K, doi:10.1107/S0021889875010965), with a shifted 2×2×2 k-mesh, a cutoff of 500 eV and the PAW files Ge_d, Li_sv_GW and Sn_d. Its charge has a uniform background, and its forces no correction for that. Each run began with a rough one in PBEsol, from neutral atoms, whose mismatch in charge can set off a BRMIX warning there. The form and spin that it starts from were the lowest at this charge in HSE06, in a search of many sites, shapes and spins in our DFT code, on an earlier build, in which this charge is stable for some Fermi levels. That leaves out states whose carrier spreads into the host's bands. Such a search misses a lower form in about 4% of cases. r²SCAN relaxed that start, and moved the light atom (Li#1) by ±0.02 Å along three axes. The other force constants began as the perfect supercell's in r²SCAN, with guessed springs for new bonds. Those that a local mode needs were then calculated, by further moves along it, until at least 95% of it lay along calculated moves. That analysis is by our own code. To compare methods, r²SCAN, the screened hybrid HSE06 and the GGAs PBEsol and RPBE were each set to relax the defect in a cell of 64 sites with one k-point, and to move it there along the highest of those modes, up to three (only the highest of a degenerate set), allowing for a small change in their shape. All keep that one lattice. Each method's own would change its values. There is no dispersion term, spin–orbit coupling, temperature or zero-point expansion of the lattice.", "lab_check": "For modes of heavier atoms, r²SCAN passed a check against 45 measured lines in semiconductors, with none in an oxide. It found no mode for one. Its harmonic values of the rest were 2.0% off on average and 9% at worst, and its changes between defects in one host were 8% off, with the right sign in 269 of the 270 that were over 3%. HSE06 was about 2% off, and PBEsol and RPBE 3 to 4% too low. Over both H and heavier atoms, 45 isotope shifts were 4.6% off. Most of the measured lines were read in abstracts, reviews and tables, and no mode in a gap of the host's bands was among them.", "known_error": "No larger cell was tried in this host. In silicon, a cell of this size with this k-mesh mostly gave wavenumbers up to 3% lower than one of 216 sites, and another structure for H beside Pt or Ag. Harder PAW files at 950 eV changed 115 defects' modes by 0.5% on average and 7% at most. Moving every atom changed three defects' by at most 0.2%. A mode near a band's edge can count as local in one cell and not in another, and one can be missed if it's weakly localised, above all in a gap, or if it lies mostly on a displaced neighbour. Under 1,000 cm⁻¹ HSE06's values, which come from its forces, are now and then rough. ", "definitions": "A local mode here lies outside the perfect crystal's phonon bands (over 1% above their top, or in a gap and 2.5% clear of them), and has at least 30% of its kinetic energy on the light atoms and their neighbours. The defect's other atoms may have modes of their own, which are given apart, and only where they were calculated and lie over 2% above the bands. The point group is that of the atoms within about 3 Å of the defect, to 0.05 Å. Modes that it makes degenerate are given as one, at their mean, since the cell's shape and its k-points can split them, and can lower the point group too. Wavenumbers are harmonic unless they're called anharmonic, and are for each element's commonest isotope. Whether a mode shows in infrared absorption or Raman scattering isn't calculated. A light atom's force constants and own wavenumbers are with every other atom held, along its three principal axes, and aren't lines of a spectrum. Its quartiles are those of the wavenumbers among which its kinetic energy along that axis is shared once all atoms move. Inside the host's bands these are rough, since they rest mostly on the perfect crystal's force constants, and are no sharp lines. A small v is a vacancy.", "structure_in_r²SCAN": {"shape": "One Li lies between the sites, with 9 Ge at 2.53 to 2.87 Å and 1 Sn at 2.89 Å. One Sn lies on a 4-fold site of Ge, with 4 Ge at 2.57 to 2.62 Å and 1 Li at 2.89 Å. Those two atoms are 2.89 Å apart.", "point_group": "C2v", "atoms_Å": {"Li#1": "0.000 0.000 0.000", "Ge#2": "1.463 -1.462 1.462", "Ge#3": "-1.463 1.464 1.461", "Ge#4": "-1.519 -1.518 -1.390", "Ge#5": "1.519 1.521 -1.390", "Ge#6": "0.000 0.001 2.846", "Ge#7": "0.000 -2.867 0.016", "Ge#8": "2.868 0.001 0.015", "Ge#9": "-2.869 0.002 0.015", "Ge#10": "-0.001 2.870 0.015", "Sn#11": "-0.001 0.002 -2.892"}, "largest_force_left_eV/Å": 0.01}, "electrons_in_r²SCAN": {"net_spin_μB": 0, "least_gap_within_one_spin_at_the_k_point_eV": 0.92, "energies_of_other_net_spins_above_it_unrelaxed_with_64_sites_and_one_k_point_eV": {"2 μB": 0.83}}, "top_of_the_host's_phonon_bands_in_r²SCAN": "297 cm⁻¹, from the force constants of a perfect cell of 216 sites.", "local_modes": [{"r²SCAN_wavenumber_cm⁻¹": 378, "degeneracy": 1, "lies": "27% above the host's phonon bands", "shares_of_its_kinetic_energy": {"Li#1": 0.84, "Ge#2": 0.05, "Ge#4": 0.03, "Ge#3": 0.03}, "moves_for_a_longest_of_1": {"Li#1": "-0.12 0.04 -0.99", "Ge#2": "0.05 -0.05 0.03", "Ge#3": "-0.04 0.03 0.02", "Ge#4": "0.04 0.04 0.02"}, "changes_of_bonds_with_those_moves": {"Li#1–Ge#2": 0.73, "Li#1–Ge#3": 0.53, "Li#1–Ge#4": -0.64, "Li#1–Ge#5": -0.53, "Li#1–Ge#6": 1.03, "Li#1–Ge#8": 0.13, "Li#1–Ge#9": -0.12, "Li#1–Sn#11": -1.02}, "direction_of_Li#1's_move": "7° from a ⟨100⟩ direction", "isotopes_in_r²SCAN": [{"change": "⁶Li in place of ⁷Li at Li#1", "wavenumber_cm⁻¹": 404, "shift_cm⁻¹": 25.8}], "by_method_with_64_sites_and_one_k_point_cm⁻¹": {"r²SCAN": 383, "HSE06": 369, "PBEsol": 366, "RPBE": 375}, "methods'_range_as_%_of_their_mean": 4.5}, {"r²SCAN_wavenumber_cm⁻¹": 375, "degeneracy": 1, "lies": "26% above the host's phonon bands", "shares_of_its_kinetic_energy": {"Li#1": 0.8, "Ge#3": 0.08, "Ge#2": 0.06}, "moves_for_a_longest_of_1": {"Li#1": "0.71 -0.69 -0.12", "Ge#2": "-0.05 0.05 -0.06", "Ge#3": "-0.05 0.05 0.06"}, "changes_of_bonds_with_those_moves": {"Li#1–Ge#2": -0.83, "Li#1–Ge#3": 0.98, "Li#1–Ge#6": 0.12, "Li#1–Ge#7": -0.72, "Li#1–Ge#8": -0.74, "Li#1–Ge#9": 0.74, "Li#1–Ge#10": 0.72, "Li#1–Sn#11": -0.12}, "direction_of_Li#1's_move": "7° from a ⟨110⟩ direction", "isotopes_in_r²SCAN": [{"change": "⁶Li in place of ⁷Li at Li#1", "wavenumber_cm⁻¹": 400, "shift_cm⁻¹": 24.6}], "by_method_with_64_sites_and_one_k_point_cm⁻¹": {"r²SCAN": 377, "HSE06": 366, "PBEsol": 356, "RPBE": 365}, "methods'_range_as_%_of_their_mean": 5.7}, {"r²SCAN_wavenumber_cm⁻¹": 361, "degeneracy": 1, "lies": "22% above the host's phonon bands", "shares_of_its_kinetic_energy": {"Li#1": 0.77, "Ge#5": 0.08, "Ge#4": 0.07}, "moves_for_a_longest_of_1": {"Li#1": "-0.69 -0.72 0.06", "Ge#4": "0.05 0.05 0.06", "Ge#5": "0.05 0.05 -0.07"}, "changes_of_bonds_with_those_moves": {"Li#1–Ge#4": -0.9, "Li#1–Ge#5": 0.97, "Li#1–Ge#7": -0.75, "Li#1–Ge#8": 0.72, "Li#1–Ge#9": -0.72, "Li#1–Ge#10": 0.75}, "direction_of_Li#1's_move": "4° from a ⟨110⟩ direction", "isotopes_in_r²SCAN": [{"change": "⁶Li in place of ⁷Li at Li#1", "wavenumber_cm⁻¹": 384, "shift_cm⁻¹": 23.1}], "by_method_with_64_sites_and_one_k_point_cm⁻¹": {"r²SCAN": 354, "HSE06": 347, "PBEsol": 338, "RPBE": 347}, "methods'_range_as_%_of_their_mean": 4.6}], "light_atoms_in_r²SCAN": [{"atom": "Li#1", "neighbours_Å": {"Ge#2": 2.532, "Ge#3": 2.534, "Ge#4": 2.558, "Ge#5": 2.559, "Ge#6": 2.846, "Ge#7": 2.867, "Ge#8": 2.868, "Ge#9": 2.869, "Ge#10": 2.87, "Sn#11": 2.892}, "principal_axes": [{"axis": "0.05 0.02 1.00", "force_constant_eV/Å²": 3.32, "own_wavenumber_cm⁻¹": 359, "quartiles_cm⁻¹": [380, 380, 380]}, {"axis": "0.72 -0.69 -0.02", "force_constant_eV/Å²": 3.17, "own_wavenumber_cm⁻¹": 351, "quartiles_cm⁻¹": [380, 380, 380]}, {"axis": "0.69 0.72 -0.05", "force_constant_eV/Å²": 2.92, "own_wavenumber_cm⁻¹": 336, "quartiles_cm⁻¹": [360, 360, 360]}]}], "bonds_by_method_with_64_sites_and_one_k_point_Å": {"mean from Li#1 to Ge#2, Ge#3, Ge#4 and Ge#5": {"r²SCAN": 2.546, "HSE06": 2.546, "PBEsol": 2.551, "RPBE": 2.553}}, "host_crystal": {"primitive_cell_Å": ["0.0000 2.8289 -2.8289", "-2.8285 -2.8288 0.0000", "0.0000 2.8289 2.8289"], "supercell_matrices": {"64 sites": [[2, 4, 2], [2, 0, 2], [2, 0, -2]]}}, "run_times": ["r²SCAN relaxation, force constants and local modes, in VASP, in the small cell, on a 2×2×2 k-mesh (65 atoms): 3,537 s on 32 vCPUs (AMD EPYC).", "r²SCAN relaxation and displacements, in VASP, in the small cell (65 atoms): 2,339 s on 16 vCPUs (Intel Xeon).", "HSE06 relaxation and displacements, in VASP, in the small cell (65 atoms): 12,932 s on 32 vCPUs (AMD EPYC).", "PBEsol relaxation and displacements, in VASP, in the small cell (65 atoms): 951 s on 16 vCPUs (AMD EPYC).", "RPBE relaxation and displacements, in VASP, in the small cell (65 atoms): 707 s on 16 vCPUs (AMD EPYC).", "r²SCAN single point at another spin, in VASP, in the small cell (65 atoms): 315 s on 32 vCPUs (AMD EPYC)."]}